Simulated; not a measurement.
{"material": "amorphous SiO₂/largely crystalline HfO₂ with an oxide layer of 50% Pr and 50% Ti, at 3.6×10¹⁴ cations/cm²", "family": "thinner and thicker dipole layers between amorphous silica and largely crystalline hafnia", "design": {"dopant": "Pr", "codopant": "Ti", "share": 50, "cations": 4}, "added_cations_1e14_per_cm2": {"Pr": 1.81, "Ti": 1.81}, "method": "Learned potentials made this structure. NEP89 quenched the two films, and PET-MAD relaxed them, and then, with every mass set to 25 u, melted the middle of the stack at 5000 K, held it at 3200 K for 4.5 ps, cooled it to 1400 K in 9 ps and then to 100 K, and relaxed it. r²SCAN in our DFT code at 500 eV (PAW, Γ point, dipole correction) then relaxed it for up to 12 steps, towards 0.12 eV/Å. Atoms tagged 0 stayed where the potentials put them, and those tagged 2 moved as one body. The undoped stacks' and crystalline oxides' values were calculated beforehand in our DFT code, with the same PAW files. A threshold shift is the vacuum step of a blank, which is the same stack with a layer of HfO₂, less this stack's. The learned potential is poor for open 4f shells, so it melted La in place of Pr, and only the DFT relaxation tells the two apart. There Pr is trivalent, with its 4f electrons held in the core, so their levels are left out of the gap. The blank's layer has as many cations as this one. What HSE06 adds to the blank is taken from a blank with eight. No cell was tested for whether bonds still join the silica to the hafnia.", "check_against_measurements": "At this dose the method failed its check. With La, Al and Y, mean shifts from the blank were 0.165 V off, where predicting no shift gives 0.166, though the three came out in the measured order. From the stack with no layer, which wasn't the check's zero, they were 0.05 V off. The measured values were interpolated or scaled from other doses, and the other elements and quantities are unchecked at this one. No measured shift was compared for Pr. Measured with Ti alone, in other stacks: about +0.25 V for 1 nm of its oxide (Maeng et al., Applied Physics Letters 96, 082905, 2010).", "limits": "There is no silicon channel, gate metal or fixed charge, and the layer was put at the interface by hand. The potentials have no explicit long-range electrostatics. PET-MAD's energies favour large dipoles more than r²SCAN's do, so it probably exaggerates differences between layers. The slab's free faces can set its gap. The melt's height is fixed by an assumed volume for each oxide, which the added thickness mostly repeats.", "note": "This is one small glass. Its step scatters from glass to glass by 0.6 to 1.2 V, depending on the layer, so only the mean of many is a prediction. A state's shares are as our DFT code divides it among the atoms, and another division would give other shares.", "caution": "Some of these results are doubtful; see the notes after them.", "zero_of_the_shifts": "The blank only adds HfO₂ to HfO₂, which should shift nothing, yet its vacuum step lies 0.21 ± 0.05 V from that of the stack with no layer, for an unknown cause. So the zero of these shifts is unsure by about that much, and those from the blank were mostly more negative than the measured ones.", "threshold_shift_of_all_cells_V": {"mean": -0.266, "standard_error": 0.067, "cells": 128, "mean_from_the_stack_with_no_layer": -0.053}, "r2SCAN": {"vacuum_step_hafnia_less_silica_eV": -0.292, "slab_gap_eV": 3.381, "highest_filled_state_shares": {"O": 0.95, "Si": 0.0, "Hf": 0.05, "Pr": 0.0, "Ti": 0.0}, "lowest_empty_state_shares": {"O": 0.21, "Si": 0.01, "Hf": 0.04, "Pr": 0.01, "Ti": 0.73}, "threshold_shift_V": -0.979, "largest_force_left_eV_per_angstrom": 0.088, "dopants": {"Pr": {"effective_coordination_number": 4.39, "oxygen_bond_angstrom": 2.371, "share_of_its_oxygens_on_Si": 0.89, "share_of_its_oxygens_on_Hf": 0.33}, "Ti": {"effective_coordination_number": 4.66, "oxygen_bond_angstrom": 1.895, "share_of_its_oxygens_on_Si": 0.4, "share_of_its_oxygens_on_Hf": 0.6}}, "Si_O_Si_bridges": 42, "oxygens_on_one_Si": 12, "O_O_bonds": 0}, "structure_from_the_learned_potentials": {"cell_angstrom": [10.5, 10.5, 28.0], "elements": "O O Si Si O O O O O Si O O O Si Si Si O O Si O Si O O Si O Si O Si O O O O O O O Si Si O Si O Si Si Si O O O Si Si O Si O O O O Si O O Si O O O O O O Si O O O O O Si O Hf O O O O Hf Hf Hf O O O O O Hf O Hf O Hf O O O O Hf Hf O O Hf O O O Hf Hf Hf O O O O Hf O O Hf O O Hf Hf O O O O O O O O Hf O Hf O O O O Hf O O O Hf Hf O Hf O O Hf O O O O Pr Ti O O Pr Ti O O", "tags": "01011100010100111110101100111011011000000010000101000001101110110101001122121222111121212111222212121112122211222112112212211112111212212221121211111111111", "positions_angstrom": [[4.548, 9.423, 6.449], [2.056, 3.693, 9.724], [1.286, 8.733, 9.058], [0.748, 2.709, 9.812], [2.644, 0.688, 12.984], [3.632, 2.03, 11.06], [8.358, 1.677, 8.619], [8.595, 7.397, 7.913], [8.01, 4.345, 7.724], [4.578, 5.877, 10.361], [7.079, 8.586, 5.96], [9.894, 3.528, 9.482], [4.397, 6.359, 8.836], [4.321, 5.8, 7.34], [3.074, 6.936, 12.744], [1.078, 8.939, 13.858], [9.141, 8.514, 10.482], [9.027, 0.43, 11.083], [9.164, 5.233, 11.688], [0.946, 1.65, 8.601], [9.381, 7.303, 9.397], [2.76, 8.645, 8.371], [6.516, 1.203, 10.157], [2.325, 1.905, 12.065], [8.089, 6.135, 5.733], [7.242, 4.876, 6.38], [4.512, 7.023, 13.48], [3.522, 3.007, 9.786], [4.626, 9.412, 14.472], [6.336, 0.711, 5.477], [3.335, 6.523, 11.171], [2.125, 5.781, 13.346], [6.229, 2.314, 7.517], [5.908, 6.014, 11.244], [2.279, 3.305, 12.878], [0.662, 1.818, 6.991], [0.393, 9.435, 6.384], [3.767, 2.085, 8.451], [6.037, 2.273, 5.919], [2.039, 2.406, 6.415], [8.977, 3.139, 8.188], [6.831, 1.205, 8.517], [6.745, 1.565, 14.312], [0.237, 0.528, 6.084], [6.647, 10.227, 7.896], [4.456, 2.57, 5.778], [3.451, 2.866, 7.034], [10.076, 9.675, 11.207], [1.895, 8.942, 5.942], [1.206, 4.496, 13.055], [9.952, 2.892, 6.906], [6.951, 3.549, 5.408], [3.434, 4.455, 7.316], [9.718, 8.455, 5.79], [8.378, 7.651, 6.325], [0.937, 1.88, 11.195], [0.23, 4.72, 11.757], [3.227, 8.516, 6.797], [10.446, 9.511, 12.78], [8.053, 4.069, 11.727], [5.138, 1.653, 13.988], [3.613, 6.975, 6.469], [0.309, 7.729, 14.633], [4.586, 4.188, 10.179], [6.135, 9.835, 6.399], [8.917, 6.025, 10.266], [0.512, 7.299, 9.235], [8.896, 6.183, 13.029], [0.296, 9.447, 7.997], [5.799, 5.492, 6.774], [7.42, 0.509, 11.416], [1.028, 9.604, 10.413], [1.19, 0.045, 21.063], [5.025, 8.799, 20.584], [6.152, 7.08, 18.921], [10.321, 0.048, 22.536], [0.923, 6.942, 18.962], [9.027, 1.794, 22.163], [1.189, 7.045, 21.062], [9.027, 8.793, 22.166], [0.796, 3.618, 18.976], [3.732, 3.521, 18.25], [3.373, 8.772, 16.871], [6.501, 7.238, 15.136], [5.07, 7.048, 22.542], [7.283, 7.054, 17.178], [7.882, 0.044, 22.591], [4.752, 5.186, 18.542], [2.302, 1.795, 20.779], [10.154, 5.272, 18.406], [6.23, 3.589, 18.928], [1.796, 9.935, 14.943], [10.322, 7.047, 22.536], [7.881, 3.545, 22.59], [3.774, 8.793, 22.167], [6.438, 7.045, 21.068], [8.954, 3.472, 17.887], [10.274, 5.3, 20.578], [2.016, 10.498, 17.074], [7.55, 1.795, 20.779], [0.824, 8.746, 17.126], [8.87, 0.305, 18.245], [7.223, 3.658, 16.886], [1.189, 3.545, 21.062], [4.628, 8.839, 18.541], [7.881, 7.044, 22.592], [5.07, 0.046, 22.54], [7.55, 5.296, 20.778], [8.478, 5.536, 16.27], [4.747, 1.83, 18.426], [7.552, 8.794, 20.78], [5.07, 3.546, 22.542], [3.774, 5.294, 22.168], [0.793, 1.54, 16.833], [3.551, 0.152, 18.613], [3.775, 1.793, 22.168], [7.245, 10.386, 17.108], [3.585, 1.071, 16.208], [10.275, 8.799, 20.579], [5.024, 5.299, 20.584], [3.59, 6.911, 18.641], [10.321, 3.546, 22.534], [2.629, 3.546, 22.59], [7.347, 0.332, 15.127], [3.578, 6.462, 15.94], [10.276, 1.879, 18.421], [6.116, 10.439, 18.893], [6.439, 0.044, 21.068], [6.306, 1.823, 17.083], [5.885, 8.74, 16.951], [6.034, 5.271, 16.989], [2.63, 0.044, 22.59], [2.132, 7.136, 17.217], [10.274, 1.8, 20.577], [2.303, 8.795, 20.776], [8.461, 8.723, 16.931], [9.026, 5.294, 22.164], [6.438, 3.545, 21.068], [5.023, 1.8, 20.584], [9.941, 5.988, 14.973], [0.856, 0.037, 18.952], [2.629, 7.044, 22.589], [9.895, 8.828, 18.46], [2.302, 5.295, 20.777], [7.152, 3.066, 14.855], [0.216, 4.327, 14.304], [6.796, 9.613, 11.828], [6.814, 7.65, 12.834], [4.718, 7.776, 15.378], [2.247, 8.302, 12.895], [0.644, 5.763, 16.684], [6.048, 3.651, 12.239], [3.716, 0.437, 14.512], [8.882, 6.898, 18.559], [7.274, 1.564, 12.69]]}, "structure_after_r2SCAN": {"cell_angstrom": [10.5, 10.5, 28.0], "elements": "O O Si Si O O O O O Si O O O Si Si Si O O Si O Si O O Si O Si O Si O O O O O O O Si Si O Si O Si Si Si O O O Si Si O Si O O O O Si O O Si O O O O O O Si O O O O O Si O Hf O O O O Hf Hf Hf O O O O O Hf O Hf O Hf O O O O Hf Hf O O Hf O O O Hf Hf Hf O O O O Hf O O Hf O O Hf Hf O O O O O O O O Hf O Hf O O O O Hf O O O Hf Hf O Hf O O Hf O O O O Pr Ti O O Pr Ti O O", "tags": "01011100010100111110101100111011011000000010000101000001101110110101001122121222111121212111222212121112122211222112112212211112111212212221121211111111111", "positions_angstrom": [[4.548, 9.423, 6.449], [2.028, 3.67, 9.749], [1.286, 8.733, 9.058], [0.71, 2.703, 9.804], [2.423, 0.473, 12.875], [3.521, 1.983, 11.104], [8.358, 1.677, 8.619], [8.595, 7.397, 7.913], [8.01, 4.345, 7.724], [4.481, 5.789, 10.34], [7.079, 8.586, 5.96], [9.892, 3.549, 9.453], [4.397, 6.359, 8.836], [4.321, 5.8, 7.34], [2.816, 6.75, 12.626], [0.79, 8.702, 13.752], [9.056, 8.495, 10.387], [8.89, 0.39, 11.057], [8.986, 5.113, 11.569], [0.946, 1.65, 8.601], [9.374, 7.271, 9.371], [2.76, 8.645, 8.371], [6.431, 1.182, 10.114], [2.174, 1.774, 12.057], [8.089, 6.135, 5.733], [7.242, 4.876, 6.38], [4.244, 6.89, 13.356], [3.47, 2.942, 9.812], [4.341, 9.209, 14.411], [6.336, 0.711, 5.477], [3.151, 6.341, 11.073], [1.949, 5.578, 13.291], [6.229, 2.314, 7.517], [5.784, 5.956, 11.256], [2.034, 3.108, 12.954], [0.662, 1.818, 6.991], [0.393, 9.435, 6.384], [3.767, 2.085, 8.451], [6.037, 2.273, 5.919], [2.039, 2.406, 6.415], [8.977, 3.139, 8.188], [6.831, 1.205, 8.517], [6.419, 1.341, 14.212], [0.237, 0.528, 6.084], [6.647, 10.227, 7.896], [4.456, 2.57, 5.778], [3.451, 2.866, 7.034], [9.949, 9.641, 11.147], [1.895, 8.942, 5.942], [0.981, 4.33, 13.032], [9.952, 2.892, 6.906], [6.951, 3.549, 5.408], [3.434, 4.455, 7.316], [9.718, 8.455, 5.79], [8.378, 7.651, 6.325], [0.818, 1.819, 11.146], [0.061, 4.642, 11.717], [3.227, 8.516, 6.797], [10.198, 9.38, 12.726], [7.95, 3.894, 11.49], [4.819, 1.384, 13.915], [3.613, 6.975, 6.469], [0.033, 7.456, 14.488], [4.548, 4.112, 10.176], [6.135, 9.835, 6.399], [8.87, 5.982, 10.19], [0.512, 7.299, 9.235], [8.542, 6.005, 12.916], [0.296, 9.447, 7.997], [5.799, 5.492, 6.774], [7.277, 0.42, 11.359], [0.941, 9.597, 10.407], [0.641, -0.264, 20.879], [4.476, 8.49, 20.4], [5.642, 6.773, 18.752], [9.773, -0.26, 22.352], [0.42, 6.674, 18.768], [8.478, 1.485, 21.98], [0.64, 6.736, 20.878], [8.478, 8.484, 21.982], [0.296, 3.325, 18.79], [3.243, 3.232, 18.032], [2.926, 8.502, 16.702], [6.163, 6.947, 15.014], [4.521, 6.739, 22.358], [6.843, 6.742, 17.06], [7.333, -0.265, 22.408], [4.257, 4.888, 18.35], [1.753, 1.486, 20.596], [9.669, 4.978, 18.221], [5.714, 3.281, 18.733], [1.491, 9.705, 14.824], [9.774, 6.739, 22.353], [7.333, 3.236, 22.406], [3.225, 8.484, 21.983], [5.89, 6.736, 20.884], [8.471, 3.155, 17.749], [9.726, 4.992, 20.395], [1.566, 10.223, 16.946], [7.001, 1.486, 20.596], [0.377, 8.474, 16.944], [8.39, 0.013, 18.074], [6.75, 3.364, 16.778], [0.641, 3.236, 20.879], [4.148, 8.543, 18.376], [7.332, 6.735, 22.409], [4.521, -0.262, 22.357], [7.002, 4.987, 20.595], [8.1, 5.237, 16.179], [4.231, 1.516, 18.185], [7.004, 8.485, 20.596], [4.522, 3.238, 22.358], [3.225, 4.985, 21.984], [0.348, 1.252, 16.668], [3.041, -0.167, 18.505], [3.226, 1.485, 21.985], [6.797, 10.089, 16.952], [3.231, 0.826, 16.185], [9.726, 8.49, 20.396], [4.475, 4.991, 20.401], [3.085, 6.611, 18.476], [9.773, 3.237, 22.351], [2.08, 3.237, 22.406], [7.052, 0.102, 14.992], [3.212, 6.204, 15.798], [9.795, 1.583, 18.246], [5.609, 10.147, 18.696], [5.89, -0.265, 20.885], [5.863, 1.52, 16.889], [5.447, 8.422, 16.804], [5.592, 4.986, 16.826], [2.081, -0.264, 22.407], [1.683, 6.867, 17.037], [9.726, 1.491, 20.394], [1.754, 8.486, 20.592], [8.018, 8.414, 16.769], [8.477, 4.986, 21.981], [5.889, 3.236, 20.884], [4.474, 1.491, 20.4], [9.537, 5.764, 14.865], [0.353, -0.271, 18.772], [2.08, 6.736, 22.406], [9.443, 8.525, 18.284], [1.753, 4.986, 20.594], [6.761, 2.88, 14.716], [-0.101, 4.163, 14.204], [6.662, 9.514, 11.719], [6.542, 7.565, 12.795], [4.356, 7.516, 15.261], [1.946, 8.09, 12.755], [0.228, 5.484, 16.532], [5.978, 3.588, 12.264], [3.406, 0.21, 14.455], [8.397, 6.601, 18.432], [7.026, 1.443, 12.637]]}, "notes_on_the_results": {"known_limit": "Where our DFT code holds a lanthanide's 4f shell in the core, it uses pslibrary's PAW files with an added f projector. That projector was set by agreement with VASP, so a repeat in VASP isn't wholly independent. "}, "run_times": ["melt and quench of 2 cells with the learned potential PET-MAD, 64 runs (155 atoms): 2,982 to 7,378 s each on 4 vCPUs (AMD EPYC, Intel Xeon).", "r²SCAN relaxation in our DFT code, 128 runs (155 atoms): 131 to 1,157 s each on 16 vCPUs (AMD EPYC, Intel Xeon).", "HSE06 single point in our DFT code, 4 runs (155 atoms): 582 to 663 s each on 16 vCPUs (AMD EPYC)."]}